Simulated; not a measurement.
{"material": "ZrO2, as a (011) film at +3% biaxial strain", "wanted": "its permittivity, stiffness and piezoelectric constants", "series": ["ZrO2, in a cell of 32 formula units, as a film at +3% strain: the film's plane changes", "Fluorite oxides, in a cell of 32 formula units, as a (011) film at +3% strain: the host changes", "ZrO2, in a cell of 32 formula units, as a (011) film: the strain changes"], "method": "Plane-wave PAW DFT in our DFT code, at 0 K, in a neutral periodic cell of 32 formula units, Zr32O64, with a smooth cutoff centred at 570 eV (510 in HSE06). Structures were searched with the learned potential PET-MAD, and relaxed on the forces of r²SCAN+rVV10. The film is a bulk cell with no surfaces, whose plane is held at this strain from the same composition's stress-free polar phase (positive is tensile). It can stretch and shear out of that plane. The other phases are clamped to that plane, each in the lowest of the orientations that fit it best. One that wasn't found may last in an orientation that fits less well. Values in r²SCAN, PBEsol and LDA are each relaxed again in that functional, on its own lattice. Gaps are between the last filled and the first empty level on four k-points that include Γ, after a search for lower electronic states, and HSE06's are on the r²SCAN+rVV10 structures. Optical permittivities and Born charges are by perturbation theory, on k-points that our DFT code refines. The ions' harmonic response, the stiffness and the Berry phases are by finite differences on the k-point (¼, ¼, ¼).", "definitions": "Permittivities are relative and at fixed strain, stiffnesses are at fixed field, and piezoelectric constants are the proper ones. All are those of one domain, with no part from moving walls, hopping defects or a change of phase. Axes 1, 2 and 3 are x, y and z, which lie along or near each cell's a, b and c. In the polar phase a is the long axis, and c points along the polarisation as counted from the fluorite structure. The tetragonal phase has a cell like the fluorite's, and its fourfold axis is that of its largest shift, which is usually a. d33f is along the normal of the film, with the plane across it clamped. A mean is a third of the trace. Stiffnesses are the slopes of the stress in the strained state, and C13 is that of σ3. The effective polar frequency is that at which one vibration with all the Born charges' strength would give the ions' part of the permittivity. The shifts are means along axis 3, for a field or a strain along it, and linearity is tested only there. Coordinations are Hoppe's effective ones.", "known_errors": ["Mean errors of r²SCAN+rVV10 against measurements at room temperature, with marks that were set beforehand: monoclinic and polar fluorites' static permittivity, 17% on 4 values (mark 25%); bulk yttria-stabilised zirconia's static permittivity, 21% on 4 values (mark 20%) and 44% on 1 change with doping, which misses; doped tetragonal and cubic films' static permittivity, 41% on 6 values (mark 25%), which misses; yttria-stabilised zirconia's optical permittivity, 9% on 1 value (mark 10%).", "For HfO2 and its alloys alone, the sizes were off by these amounts: static permittivity −31 to +145% (8 values).", "For ZrO2 and its alloys alone, the sizes were off by these amounts: static permittivity −11 to +27% (6 values); optical permittivity +9% (1 value).", "Laboratories differ by up to about half on these permittivities. Stiffnesses, piezoelectric constants, strained films and uncompensated vacancies weren't checked against measurements.", "Against denser k-meshes, in one or two doped cells, the semilocal permittivities, stiffnesses and e33 moved by 0.2% at most, and the shears' e by under 2%, but the one k-point splits tetragonal HfO2's two equal principal values by up to 6%.", "In 16 polar cells VASP, along our DFT code's patterns of shifts, differed on average by 2.9% in the ions' part of ε33, 3.7% in e33 and 0.6% in C33.", "In 3 doped hafnias, the standard deviation between two or three quasi-random arrangements was 0 to 2% in the monoclinic phase's mean static permittivity, 1 to 5% in the polar one's, 18 to 39% in the tetragonal one's and 7 to 43% in e33.", "In 5 doped zirconias, the standard deviation between two or three quasi-random arrangements was 0 to 1% in the monoclinic phase's mean static permittivity, 1 to 10% in the polar one's, 2 to 7% in the tetragonal one's and 3 to 32% in e33."], "doubts": ["Some of these results are doubtful; see the notes after them."], "phases": {"polar orthorhombic (Pca2₁)": {"mean_static_permittivity": {"r²SCAN+rVV10": 29.1, "r²SCAN": 30.4, "PBEsol": 30.6, "LDA": 28.1}, "static_permittivity_normal_to_the_film": {"r²SCAN+rVV10": 30.2, "r²SCAN": 31.5, "PBEsol": 31.6, "LDA": 29.1}, "static_permittivity_11_22_33": {"r²SCAN+rVV10": [22.8, 31.1, 33.3], "r²SCAN": [22.7, 33.5, 35.2], "PBEsol": [24.4, 33.2, 34.2], "LDA": [23.6, 29.8, 30.9]}, "mean_optical_permittivity": {"r²SCAN+rVV10": 5.03, "r²SCAN": 4.99, "PBEsol": 5.49, "LDA": 5.49}, "e33_C_per_m2": {"r²SCAN+rVV10": -2.14, "r²SCAN": -2.23, "PBEsol": -2.02, "LDA": -2.0}, "e31_C_per_m2": {"r²SCAN+rVV10": -3.93, "r²SCAN": -4.69, "PBEsol": -3.73, "LDA": -2.73}, "e32_C_per_m2": {"r²SCAN+rVV10": -2.66, "r²SCAN": -2.76, "PBEsol": -2.53, "LDA": -2.28}, "e15_C_per_m2": {"r²SCAN+rVV10": -0.68, "r²SCAN": -0.79, "PBEsol": -0.68, "LDA": -0.51}, "e24_C_per_m2": {"r²SCAN+rVV10": 0.64, "r²SCAN": 0.58, "PBEsol": 0.69, "LDA": 0.7}, "d33f_pm_per_V": {"r²SCAN+rVV10": -3.84, "r²SCAN": -3.77, "PBEsol": -3.79, "LDA": -3.52}, "C11_C22_C33_GPa": {"r²SCAN+rVV10": [191, 334, 341], "r²SCAN": [128, 331, 336], "PBEsol": [194, 324, 330], "LDA": [272, 343, 345]}, "C23_C13_C12_GPa": {"r²SCAN+rVV10": [99, 37, 63], "r²SCAN": [96, 13, 41], "PBEsol": [98, 44, 67], "LDA": [107, 73, 100]}, "C44_C55_C66_GPa": {"r²SCAN+rVV10": [80, 54, 99], "r²SCAN": [78, 39, 90], "PBEsol": [75, 51, 95], "LDA": [82, 68, 110]}, "gap_eV": {"r²SCAN+rVV10": 4.37, "r²SCAN": 4.44, "PBEsol": 3.83, "LDA": 3.8, "HSE06": 5.48}, "lattice_constants_A": {"r²SCAN+rVV10": [5.429, 5.074, 5.114], "r²SCAN": [5.445, 5.088, 5.131], "PBEsol": [5.415, 5.062, 5.099], "LDA": [5.37, 5.023, 5.057]}, "what_explains_them_in_r²SCAN+rVV10": {"angles_deg": [93.0, 90.0, 90.0], "volume_per_cation_site_A3": 35.18, "density_g_per_cm3": 5.817, "by_element": {"Zr": {"coordination": 6.4, "bond_A": 2.154, "bader_charge_e": 2.69, "mean_born_charge_e": 5.36, "shift_against_O_pm_per_MV_per_cm": 1.2, "shift_against_O_pm_per_percent_of_strain": -1.47}, "O": {"coordination": 3.3, "bond_A": 2.154, "bader_charge_e": -1.35, "mean_born_charge_e": -2.68}}, "mean_stress_in_the_plane_GPa": 9.0, "anions'_mean_polar_shift_A": 0.248, "effective_polar_frequency_per_cm": 275, "ions'_part_of_the_permittivity_33": {"linear": 28.3, "between fields of ±1 MV/cm": 28.3}, "with_the_ions_clamped": {"e33_C_per_m2": 0.62, "C33_GPa": 397}, "ions'_part_of_e33_C_per_m2": {"linear": -2.76, "between strains of ±0.5%": -2.76}}}, "tetragonal (P4₂/nmc)": {"orientation": "It has its fourfold axis in the film's plane.", "mean_static_permittivity": {"r²SCAN+rVV10": 33.5, "PBEsol": 32.9, "LDA": 32.2}, "static_permittivity_normal_to_the_film": {"r²SCAN+rVV10": 36.1, "PBEsol": 37.1, "LDA": 33.0}, "static_permittivity's_principal_values": {"r²SCAN+rVV10": [18.2, 36.1, 46.2], "PBEsol": [19.5, 37.1, 42.2], "LDA": [19.4, 33.0, 44.1]}, "mean_optical_permittivity": {"r²SCAN+rVV10": 4.99, "PBEsol": 5.44, "LDA": 5.43}, "gap_eV": {"r²SCAN+rVV10": 4.35, "PBEsol": 3.75, "LDA": 3.7, "HSE06": 5.45}, "lattice_constants_A": {"r²SCAN+rVV10": [5.429, 5.083, 5.083], "PBEsol": [5.415, 5.068, 5.068], "LDA": [5.37, 5.028, 5.029]}, "share_of_Hf_and_Zr_with_eight_bonds_of_those_that_vacancies_allow": {"r²SCAN+rVV10": 0.0, "PBEsol": 0.0, "LDA": 0.0}, "no_value": {"r²SCAN": "It relaxed to a structure nearer to the polar phase. It ended 0.09 Å rms from the pure polar phase, with 0 atoms over 0.7 Å from its sites, and 18% of the way to the Pbcn phase."}, "what_explains_them_in_r²SCAN+rVV10": {"angles_deg": [93.2, 90.0, 90.0], "volume_per_cation_site_A3": 35.01, "density_g_per_cm3": 5.845, "by_element": {"Zr": {"coordination": 5.9, "bond_A": 2.129, "bader_charge_e": 2.69, "mean_born_charge_e": 5.34, "shift_against_O_pm_per_MV_per_cm": 12.54}, "O": {"coordination": 3.0, "bond_A": 2.13, "bader_charge_e": -1.34, "mean_born_charge_e": -2.67}}, "mean_stress_in_the_plane_GPa": 6.2, "anions'_mean_tetragonal_shift_along_a_b_c_A": [0.36, 0.0, 0.0], "effective_polar_frequency_per_cm": 252, "ions'_part_of_the_permittivity_33": {"linear": 36.0, "between fields of ±1 MV/cm": 264.1}}}, "monoclinic (P2₁/c)": {"orientation": "It has its long axis (when stress-free) at about 45° to the film's normal, its twofold axis in the film's plane and the normal within its obtuse angle.", "mean_static_permittivity": {"r²SCAN+rVV10": 22.2, "r²SCAN": 22.7, "PBEsol": 23.0, "LDA": 21.5}, "static_permittivity_normal_to_the_film": {"r²SCAN+rVV10": 22.8, "r²SCAN": 23.2, "PBEsol": 23.4, "LDA": 22.0}, "static_permittivity's_principal_values": {"r²SCAN+rVV10": [19.1, 23.7, 23.8], "r²SCAN": [19.1, 24.2, 24.8], "PBEsol": [19.3, 24.8, 25.0], "LDA": [18.5, 22.7, 23.4]}, "mean_optical_permittivity": {"r²SCAN+rVV10": 5.09, "r²SCAN": 5.07, "PBEsol": 5.54, "LDA": 5.52}, "gap_eV": {"r²SCAN+rVV10": 4.33, "r²SCAN": 4.3, "PBEsol": 3.75, "LDA": 3.78, "HSE06": 5.42}, "lattice_constants_A": {"r²SCAN+rVV10": [5.429, 4.936, 5.075], "r²SCAN": [5.445, 4.943, 5.095], "PBEsol": [5.415, 4.92, 5.066], "LDA": [5.37, 4.892, 5.018]}, "what_explains_them_in_r²SCAN+rVV10": {"angles_deg": [95.1, 90.0, 90.0], "volume_per_cation_site_A3": 33.86, "density_g_per_cm3": 6.043, "by_element": {"Zr": {"coordination": 6.7, "bond_A": 2.146, "bader_charge_e": 2.68, "mean_born_charge_e": 5.32, "shift_against_O_pm_per_MV_per_cm": 0.61}, "O": {"coordination": 3.4, "bond_A": 2.143, "bader_charge_e": -1.34, "mean_born_charge_e": -2.66}}, "mean_stress_in_the_plane_GPa": 0.1, "effective_polar_frequency_per_cm": 331, "ions'_part_of_the_permittivity_33": {"linear": 14.9, "between fields of ±1 MV/cm": 14.9}}}}, "changes": {"from": "ZrO2, as a (011) film at 0% biaxial strain", "the polar phase's static permittivity normal to the film": {"r²SCAN+rVV10": 3.4, "r²SCAN": 3.7, "PBEsol": 3.4, "LDA": 2.9, "methods_agree_on_the_sign": "yes"}, "the polar phase's e33, in C/m²": {"r²SCAN+rVV10": -0.48, "r²SCAN": -0.74, "PBEsol": -0.45, "LDA": -0.22, "methods_agree_on_the_sign": "yes"}, "the polar phase's d33 with its plane clamped, in pm/V": {"r²SCAN+rVV10": -1.69, "r²SCAN": -1.82, "PBEsol": -1.89, "LDA": -1.55, "methods_agree_on_the_sign": "yes"}, "the tetragonal phase's static permittivity normal to the film, with its fourfold axis in the film's plane": {"r²SCAN+rVV10": -36.5, "PBEsol": -41.4, "LDA": -25.6, "methods_agree_on_the_sign": "yes"}}, "r²SCAN+rVV10_structure_of_the_polar_phase": {"cell_A": [[10.858, 0.0, 0.0], [-0.001, 10.146, -0.246], [-0.001, -0.28, 10.225]], "fractional_positions": {"Zr": "0.9829 0.9926 0.0007; 0.9829 0.9926 0.5007; 0.0142 0.7573 0.7493; 0.0142 0.7573 0.2493; 0.9829 0.4926 0.0007; 0.9829 0.4926 0.5007; 0.0142 0.2573 0.7493; 0.0142 0.2573 0.2493; 0.7672 0.9927 0.7507; 0.7672 0.9927 0.2507; 0.7357 0.7573 0.9993; 0.7357 0.7573 0.4993; 0.7672 0.4927 0.7507; 0.7672 0.4927 0.2507; 0.7357 0.2573 0.9993; 0.7357 0.2573 0.4993; 0.4829 0.9926 0.0007; 0.4829 0.9926 0.5007; 0.5142 0.7573 0.7493; 0.5142 0.7573 0.2493; 0.4829 0.4926 0.0007; 0.4829 0.4926 0.5007; 0.5142 0.2573 0.7493; 0.5142 0.2573 0.2493; 0.2672 0.9927 0.7507; 0.2672 0.9927 0.2507; 0.2358 0.7573 0.9993; 0.2357 0.7573 0.4993; 0.2672 0.4927 0.7507; 0.2672 0.4927 0.2507; 0.2358 0.2573 0.9993; 0.2358 0.2573 0.4993", "O": "0.8585 0.8612 0.8752; 0.8914 0.8612 0.6252; 0.8585 0.8612 0.3752; 0.8914 0.8612 0.1252; 0.9319 0.5967 0.8270; 0.8182 0.5967 0.5770; 0.9319 0.5967 0.3270; 0.8182 0.5967 0.0770; 0.8585 0.3612 0.8752; 0.8914 0.3612 0.6252; 0.8585 0.3612 0.3752; 0.8914 0.3612 0.1252; 0.9319 0.0967 0.8270; 0.8182 0.0967 0.5770; 0.9319 0.0967 0.3270; 0.8182 0.0967 0.0770; 0.6091 0.8917 0.8770; 0.6409 0.8917 0.6270; 0.6091 0.8917 0.3770; 0.6409 0.8917 0.1270; 0.6800 0.6568 0.8238; 0.5700 0.6568 0.5738; 0.6800 0.6568 0.3238; 0.5700 0.6568 0.0738; 0.6091 0.3917 0.8770; 0.6409 0.3917 0.6270; 0.6091 0.3917 0.3770; 0.6409 0.3917 0.1270; 0.6800 0.1568 0.8238; 0.5700 0.1568 0.5738; 0.6800 0.1568 0.3238; 0.5700 0.1568 0.0738; 0.3585 0.8612 0.8752; 0.3914 0.8612 0.6252; 0.3585 0.8612 0.3752; 0.3914 0.8612 0.1252; 0.4319 0.5967 0.8270; 0.3182 0.5967 0.5770; 0.4319 0.5967 0.3270; 0.3182 0.5967 0.0770; 0.3585 0.3612 0.8752; 0.3914 0.3612 0.6252; 0.3585 0.3612 0.3752; 0.3914 0.3612 0.1252; 0.4319 0.0967 0.8270; 0.3182 0.0967 0.5770; 0.4319 0.0967 0.3270; 0.3182 0.0967 0.0770; 0.1091 0.8917 0.8770; 0.1409 0.8917 0.6270; 0.1091 0.8917 0.3770; 0.1409 0.8917 0.1270; 0.1800 0.6568 0.8238; 0.0700 0.6568 0.5738; 0.1800 0.6568 0.3238; 0.0700 0.6568 0.0738; 0.1091 0.3917 0.8770; 0.1409 0.3917 0.6270; 0.1091 0.3917 0.3770; 0.1409 0.3917 0.1270; 0.1800 0.1568 0.8238; 0.0700 0.1568 0.5738; 0.1800 0.1568 0.3238; 0.0700 0.1568 0.0738"}}, "notes_on_the_results": {"doubts": ["In every method the tetragonal cell has distorted with the cell's own period, and only 0% of the Hf and Zr that could have eight bonds keep them. That can halve its permittivity.", "The tetragonal phase's ions don't respond linearly to fields of ±1 MV/cm in r²SCAN+rVV10, so its linear values may hold only for much smaller ones."]}, "run_times": ["one phase's search with PET-MAD, and its r²SCAN+rVV10 relaxations in our DFT code, 3 runs (96 atoms): 53 to 91 s each on 4 vCPUs (AMD EPYC).", "one phase's r²SCAN+rVV10 relaxations in our DFT code as a clamped film, with starts and steps from PET-MAD, 3 runs (96 atoms): 159 to 208 s each on 8 vCPUs (AMD EPYC, Intel Xeon).", "r²SCAN+rVV10 relaxations and responses to fields and strains, for 3 phases, in our DFT code (96 atoms): 1,997 s on 16 vCPUs (AMD EPYC).", "the phases relaxed again in r²SCAN, in our DFT code, with steps from PET-MAD (96 atoms): 173 s on 8 vCPUs (Intel Xeon).", "r²SCAN relaxations and responses to fields and strains, for 3 phases, in our DFT code (96 atoms): 1,576 s on 16 vCPUs (AMD EPYC).", "the phases relaxed again in PBEsol, in our DFT code, with steps from PET-MAD (96 atoms): 315 s on 8 vCPUs (Intel Xeon).", "PBEsol relaxations and responses to fields and strains, for 3 phases, in our DFT code (96 atoms): 917 s on 16 vCPUs (AMD EPYC).", "the phases relaxed again in LDA, in our DFT code, with steps from PET-MAD (96 atoms): 139 s on 8 vCPUs (AMD EPYC).", "LDA relaxations and responses to fields and strains, for 3 phases, in our DFT code (96 atoms): 2,729 s on 16 vCPUs (Intel Xeon).", "HSE06 single points in our DFT code, with a search for lower electronic states (96 atoms): 852 s on 16 vCPUs (AMD EPYC)."]}